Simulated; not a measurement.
{"series": "Wet etching by water, with no further water molecules: SiF₃ bound to N", "what_changes": "the group that leaves", "about": "These values are gathered from the members' own records, and the series may have further members that aren't given here. A pair of members is compared in the methods that have both. The methods disagree on it if two put it in opposite orders, each by more than any stated margin, and it's otherwise too close to tell if one is within that margin. Signs are counted likewise. A percentage is null where the mean size is within the margin. Agreement between methods doesn't show that they're right.", "quantities": [{"quantity": "the free-energy barrier at 25 °C, in kJ/mol, as the largest rise from the separate reactants, their complex or an intermediate", "methods_and_checks": ["Each cluster is a free molecule, whose name gives the bond that breaks after a dash, or as atoms 1 and 2 of its SMILES, and one step's rate isn't a film's etch rate. The functionals' values are def2-TZVPD single points by PySCF 2.15.1, in SMD water unless another continuum is named, on B3LYP-D4's structures, which a learned potential proposed, and with B3LYP-D4's vibrations. Any CCSD(T) is Psi4 1.11's DLPNO, with MP2's correction to the basis limit and ωB97M-V's solvation. The separate reactants are the cluster alone, and the etchant with its waters, each at 1 mol/L but for water, which is pure. Every method's barrier is along the path whose top is the lowest found by ωB97M-V, though it may start from a minimum beside that path, and every method's highest free energy is on that same path, which needn't be the lowest by the other methods. These calculations missed their check against measurements. ωB97M-V's barriers are 13 kJ/mol (17%) off on average for molecules in water, and order 49 of 53 clearly different pairs rightly, but its differences are about as far off as the measured ones are large. Against films' etch rates it's 27 kJ/mol (30%) off for Si, Ge and their compounds, and 44 (54%) too low for metals' oxides. It orders only 24 of 35 clear pairs of films rightly, and wrongly makes nitride faster than silica in dilute HF, and Ge slower than Si in H₂O₂."], "members": [{"member": "SiF₃–NHSiH₃", "note": "Associative.", "ωB97M-V": 105.2, "PBE0-D3(BJ)": 98.0, "r²SCAN-D4": 93.0, "LC-ωPBE-D3(BJ)": 101.5, "CCSD(T)": 116.0, "ωB97M-V in C-PCM": 103.8}, {"member": "SiF₃–N(SiH₃)₂", "note": "Associative.", "ωB97M-V": 113.9, "PBE0-D3(BJ)": 109.0, "r²SCAN-D4": 103.0, "LC-ωPBE-D3(BJ)": 110.9, "CCSD(T)": 124.5, "ωB97M-V in C-PCM": 115.1}], "agreement": {"margin": 4.0, "all methods": {"on_each_member's_sign": {"agree": 2, "disagree": 0}, "on_each_pair's_order": {"agree": 1, "disagree": 0}}, "PBE0-D3(BJ) against ωB97M-V": {"on_each_member's_sign": {"agree": 2, "disagree": 0}, "on_each_pair's_order": {"agree": 1, "disagree": 0}, "mean_difference": -6.05, "mean_absolute_difference_as_percent_of_the_mean_size": 5.5, "mean_absolute_difference_in_changes_between_members_as_percent_of_their_mean_size": 26.4}, "r²SCAN-D4 against ωB97M-V": {"on_each_member's_sign": {"agree": 2, "disagree": 0}, "on_each_pair's_order": {"agree": 1, "disagree": 0}, "mean_difference": -11.6, "mean_absolute_difference_as_percent_of_the_mean_size": 10.5, "mean_absolute_difference_in_changes_between_members_as_percent_of_their_mean_size": 14.9}, "LC-ωPBE-D3(BJ) against ωB97M-V": {"on_each_member's_sign": {"agree": 2, "disagree": 0}, "on_each_pair's_order": {"agree": 1, "disagree": 0}, "mean_difference": -3.35, "mean_absolute_difference_as_percent_of_the_mean_size": 3.1, "mean_absolute_difference_in_changes_between_members_as_percent_of_their_mean_size": 8.0}, "CCSD(T) against ωB97M-V": {"on_each_member's_sign": {"agree": 2, "disagree": 0}, "on_each_pair's_order": {"agree": 1, "disagree": 0}, "mean_difference": 10.7, "mean_absolute_difference_as_percent_of_the_mean_size": 9.8, "mean_absolute_difference_in_changes_between_members_as_percent_of_their_mean_size": 2.3}, "ωB97M-V in C-PCM against ωB97M-V": {"on_each_member's_sign": {"agree": 2, "disagree": 0}, "on_each_pair's_order": {"agree": 1, "disagree": 0}, "mean_difference": -0.1, "mean_absolute_difference_as_percent_of_the_mean_size": 1.2, "mean_absolute_difference_in_changes_between_members_as_percent_of_their_mean_size": 29.9}}}, {"quantity": "the path's highest free energy above the separate reactants at 25 °C, in kJ/mol", "methods_and_checks": ["Each cluster is a free molecule, whose name gives the bond that breaks after a dash, or as atoms 1 and 2 of its SMILES, and one step's rate isn't a film's etch rate. The functionals' values are def2-TZVPD single points by PySCF 2.15.1, in SMD water unless another continuum is named, on B3LYP-D4's structures, which a learned potential proposed, and with B3LYP-D4's vibrations. Any CCSD(T) is Psi4 1.11's DLPNO, with MP2's correction to the basis limit and ωB97M-V's solvation. The separate reactants are the cluster alone, and the etchant with its waters, each at 1 mol/L but for water, which is pure. Every method's barrier is along the path whose top is the lowest found by ωB97M-V, though it may start from a minimum beside that path, and every method's highest free energy is on that same path, which needn't be the lowest by the other methods. These calculations missed their check against measurements. ωB97M-V's barriers are 13 kJ/mol (17%) off on average for molecules in water, and order 49 of 53 clearly different pairs rightly, but its differences are about as far off as the measured ones are large. Against films' etch rates it's 27 kJ/mol (30%) off for Si, Ge and their compounds, and 44 (54%) too low for metals' oxides. It orders only 24 of 35 clear pairs of films rightly, and wrongly makes nitride faster than silica in dilute HF, and Ge slower than Si in H₂O₂."], "members": [{"member": "SiF₃–NHSiH₃", "ωB97M-V": 105.2, "PBE0-D3(BJ)": 98.0, "r²SCAN-D4": 93.0, "LC-ωPBE-D3(BJ)": 101.5, "CCSD(T)": 116.0, "ωB97M-V in C-PCM": 103.8}, {"member": "SiF₃–N(SiH₃)₂", "ωB97M-V": 113.9, "PBE0-D3(BJ)": 109.0, "r²SCAN-D4": 103.0, "LC-ωPBE-D3(BJ)": 110.9, "CCSD(T)": 124.5, "ωB97M-V in C-PCM": 115.1}], "agreement": {"margin": 4.0, "all methods": {"on_each_member's_sign": {"agree": 2, "disagree": 0}, "on_each_pair's_order": {"agree": 1, "disagree": 0}}, "PBE0-D3(BJ) against ωB97M-V": {"on_each_member's_sign": {"agree": 2, "disagree": 0}, "on_each_pair's_order": {"agree": 1, "disagree": 0}, "mean_difference": -6.05, "mean_absolute_difference_as_percent_of_the_mean_size": 5.5, "mean_absolute_difference_in_changes_between_members_as_percent_of_their_mean_size": 26.4}, "r²SCAN-D4 against ωB97M-V": {"on_each_member's_sign": {"agree": 2, "disagree": 0}, "on_each_pair's_order": {"agree": 1, "disagree": 0}, "mean_difference": -11.6, "mean_absolute_difference_as_percent_of_the_mean_size": 10.5, "mean_absolute_difference_in_changes_between_members_as_percent_of_their_mean_size": 14.9}, "LC-ωPBE-D3(BJ) against ωB97M-V": {"on_each_member's_sign": {"agree": 2, "disagree": 0}, "on_each_pair's_order": {"agree": 1, "disagree": 0}, "mean_difference": -3.35, "mean_absolute_difference_as_percent_of_the_mean_size": 3.1, "mean_absolute_difference_in_changes_between_members_as_percent_of_their_mean_size": 8.0}, "CCSD(T) against ωB97M-V": {"on_each_member's_sign": {"agree": 2, "disagree": 0}, "on_each_pair's_order": {"agree": 1, "disagree": 0}, "mean_difference": 10.7, "mean_absolute_difference_as_percent_of_the_mean_size": 9.8, "mean_absolute_difference_in_changes_between_members_as_percent_of_their_mean_size": 2.3}, "ωB97M-V in C-PCM against ωB97M-V": {"on_each_member's_sign": {"agree": 2, "disagree": 0}, "on_each_pair's_order": {"agree": 1, "disagree": 0}, "mean_difference": -0.1, "mean_absolute_difference_as_percent_of_the_mean_size": 1.2, "mean_absolute_difference_in_changes_between_members_as_percent_of_their_mean_size": 29.9}}}, {"quantity": "the free energy of the whole reaction with the neutral reagent, between separate molecules with no explicit water at 25 °C, in kJ/mol", "methods_and_checks": ["Each cluster is a free molecule, whose name gives the bond that breaks after a dash, or as atoms 1 and 2 of its SMILES, and one step's rate isn't a film's etch rate. The functionals' values are def2-TZVPD single points by PySCF 2.15.1, in SMD water unless another continuum is named, on B3LYP-D4's structures, which a learned potential proposed, and with B3LYP-D4's vibrations. Any CCSD(T) is Psi4 1.11's DLPNO, with MP2's correction to the basis limit and ωB97M-V's solvation. The separate reactants are the cluster alone, and the etchant with its waters, each at 1 mol/L but for water, which is pure.", "Against eight measured equilibria, ωB97M-V's net reactions are 28 kJ/mol (109%) too favourable for the four in which HF replaces a borate's OH, and 6 (47%) off on average for the rest."], "members": [{"member": "SiF₃–NHSiH₃", "ωB97M-V": -30.4, "PBE0-D3(BJ)": -28.5, "r²SCAN-D4": -34.3, "LC-ωPBE-D3(BJ)": -26.5, "CCSD(T)": -30.7, "ωB97M-V in C-PCM": -35.9}, {"member": "SiF₃–N(SiH₃)₂", "ωB97M-V": -38.2, "PBE0-D3(BJ)": -36.5, "r²SCAN-D4": -42.2, "LC-ωPBE-D3(BJ)": -33.6, "CCSD(T)": -39.1, "ωB97M-V in C-PCM": -42.2}], "agreement": {"margin": 4.0, "all methods": {"on_each_member's_sign": {"agree": 2, "disagree": 0}, "on_each_pair's_order": {"agree": 1, "disagree": 0}}, "PBE0-D3(BJ) against ωB97M-V": {"on_each_member's_sign": {"agree": 2, "disagree": 0}, "on_each_pair's_order": {"agree": 1, "disagree": 0}, "mean_difference": 1.8, "mean_absolute_difference_as_percent_of_the_mean_size": 5.2, "mean_absolute_difference_in_changes_between_members_as_percent_of_their_mean_size": 2.6}, "r²SCAN-D4 against ωB97M-V": {"on_each_member's_sign": {"agree": 2, "disagree": 0}, "on_each_pair's_order": {"agree": 1, "disagree": 0}, "mean_difference": -3.95, "mean_absolute_difference_as_percent_of_the_mean_size": 11.5, "mean_absolute_difference_in_changes_between_members_as_percent_of_their_mean_size": 1.3}, "LC-ωPBE-D3(BJ) against ωB97M-V": {"on_each_member's_sign": {"agree": 2, "disagree": 0}, "on_each_pair's_order": {"agree": 1, "disagree": 0}, "mean_difference": 4.25, "mean_absolute_difference_as_percent_of_the_mean_size": 12.4, "mean_absolute_difference_in_changes_between_members_as_percent_of_their_mean_size": 9.0}, "CCSD(T) against ωB97M-V": {"on_each_member's_sign": {"agree": 2, "disagree": 0}, "on_each_pair's_order": {"agree": 1, "disagree": 0}, "mean_difference": -0.6, "mean_absolute_difference_as_percent_of_the_mean_size": 1.7, "mean_absolute_difference_in_changes_between_members_as_percent_of_their_mean_size": 7.7}, "ωB97M-V in C-PCM against ωB97M-V": {"on_each_member's_sign": {"agree": 2, "disagree": 0}, "on_each_pair's_order": {"agree": 1, "disagree": 0}, "mean_difference": -4.75, "mean_absolute_difference_as_percent_of_the_mean_size": 13.8, "mean_absolute_difference_in_changes_between_members_as_percent_of_their_mean_size": 19.2}}}]}